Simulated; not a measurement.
{"series": "Selective deposition: a molecule's loss from a layer of BuPO₃H₂ [butylphosphonic acid] on amorphous Ta₂O₅ with 4.7 OH per nm², by each co-reactant", "what_changes": "the co-reactant", "about": "These values are gathered from the members' own records, and the series may have further members that aren't given here. A pair of members is compared in the methods that have both. The methods disagree on it if two put it in opposite orders, each by more than any stated margin, and it's otherwise too close to tell if one is within that margin. Signs are counted likewise. A percentage is null where the mean size is within the margin. Agreement between methods doesn't show that they're right.", "quantities": [{"quantity": "the fastest reaction's effective free-energy barrier G at 250 °C and 10 Pa, in eV, such that its rate for a site is (kT/h) exp(−G/kT)", "methods_and_checks": ["Each member is the first loss from one small, full layer, of a molecule from its better-held half (or of the nearest pairs, for a disulfide). A molecule's going back as it came is left out of the losses by heat. Which sorts were searched depends on what lies near those molecules, such as a proton of the face's, so a difference between members may be their packings' doing. A lower path, or another reaction altogether, may exist. Plane-wave PAW DFT on slabs in the DFT code. Learned potentials proposed the structures, r²SCAN+rVV10 converged them, and any other method is a single point on those. Energies have no zero-point terms. The fastest of the searched reactions is taken for each member, by transition-state theory at 250 °C and 10 Pa, so its sort can change along the series. No rate can exceed the gas's collisions with a site. A star marks what is bound to the surface, and an amorphous face is one small patch, whose sites may not be typical. A product can fall back until its by-product leaves, or until a further step uses it up, which is assumed to take a second. An H atom that splits off an arriving molecule on a metal is assumed not to return. This method's transition states missed our check against measurements: r²SCAN+rVV10 put 18 of 19, mostly of small molecules on silicon and metals, lower against the gas than experiments do, and was off by 0.38 eV on average (76% of their mean size, or 3.7 decades in a rate at 250 °C), and rev-vdW-DF2 by 0.30 eV (59%). A second check judged r²SCAN+rVV10's mean errors by pass marks that we fixed beforehand. Its measurements are mostly of small molecules, and its desorptions mostly of weakly bound ones, near 200 K. The 55 free-energy barriers to desorption from metals were 22% off, mostly too high, which passes, but is no better than guessing one value for all (rev-vdW-DF2 was 30% off, mostly too low, and misses). Without Au and Ag r²SCAN+rVV10's error is 32%, which would miss. The 31 on bare oxides and graphite were 18% off, which passes (rev-vdW-DF2 was 29% off, and misses). The 20 prefactors of desorption were 1.5 decades off, mostly too high, which only just passes, but is no better than guessing one value for all. The 16 free-energy barriers to a first reaction on metals were 26% off, mostly too low, which misses (rev-vdW-DF2 was 26% off, mostly too low, and misses). The 14 free-energy barriers to a layer's decomposition on metals were 51% off, mostly too high, which misses, and is no better than guessing one value for all (rev-vdW-DF2 was 50% off, and misses). The worst was four times too high, in a perfect layer that left its fragments no free site, and 3 more layers gave no value. The 10 chances that a precursor reacts at a collision were 4.2 decades off, too high in 8, which misses, and is no better than guessing one value for all (rev-vdW-DF2 was 4.0 decades off, too high in 8, and misses). About half of those references are our estimates from the dose that saturates a face, whereas the calculation is for its best site. The 12 chances that H₂ or CH₄ reacts at a collision with a metal were 1.6 decades off, too high in 12, which passes (rev-vdW-DF2 was 1.0 decades off, too high in 10, and passes). The 43 full layers' densities were 27% off, which misses. On metals the outcome was right for 42 of 43 molecules that react on heating, and 18 of 27 that leave whole, which misses. Another 5 of its slowest cases hadn't ended. No rate was checked for a precursor of Mo, Ru or Hf, on a native oxide, or for any precursor on a layer. These are calculated steps on ideal slabs, and no forecast of whether or where a film grows, even where the methods agree. A rule that we built on such steps called 22 of 50 published cases of selective deposition rightly (44%), where always saying “no selectivity” gets 25."], "members": [{"member": "H₂ [hydrogen]", "note": "C₄H₁₀O₃P* + H₂ → BuPO₃H₂ + H*. In r²SCAN+rVV10 its products lie 1.98 eV above that top, which can matter more to its rate. In r²SCAN+rVV10 that rate is 10^-16.0 s⁻¹. The layer is crowded, in that its weakest molecule gains 0.7 eV less than a lone one in r²SCAN+rVV10. Any one molecule's loss can relieve that, so a fast loss may only thin the layer.", "r²SCAN+rVV10": 3.01, "rev-vdW-DF2": 2.7, "optB88-vdW": 3.06, "HSE06-D3(BJ)": 2.79, "ωB97M-V": 3.05}, {"member": "H₂O [water]", "note": "C₄H₁₀O₃P* + H₂O → BuPO₃H₂ + OH*. A path with no barrier was found. Its path starts from a shallow minimum 0.39 eV above the bound molecule in r²SCAN+rVV10, so a molecule that has settled needs at least that much. In r²SCAN+rVV10 that rate is 10^-4.6 s⁻¹. The layer is crowded, in that its weakest molecule gains 0.7 eV less than a lone one in r²SCAN+rVV10. Any one molecule's loss can relieve that, so a fast loss may only thin the layer.", "r²SCAN+rVV10": 1.83, "rev-vdW-DF2": 1.56, "optB88-vdW": 1.84, "HSE06-D3(BJ)": 1.95, "ωB97M-V": 2.01}], "agreement": {"margin": 0.05, "all methods": {"on_each_member's_sign": {"agree": 2, "disagree": 0}, "on_each_pair's_order": {"agree": 1, "disagree": 0}}, "rev-vdW-DF2 against r²SCAN+rVV10": {"on_each_member's_sign": {"agree": 2, "disagree": 0}, "on_each_pair's_order": {"agree": 1, "disagree": 0}, "mean_difference": -0.29, "mean_absolute_difference_as_percent_of_the_mean_size": 12.0, "mean_absolute_difference_in_changes_between_members_as_percent_of_their_mean_size": 3.4}, "optB88-vdW against r²SCAN+rVV10": {"on_each_member's_sign": {"agree": 2, "disagree": 0}, "on_each_pair's_order": {"agree": 1, "disagree": 0}, "mean_difference": 0.03, "mean_absolute_difference_as_percent_of_the_mean_size": 1.2, "mean_absolute_difference_in_changes_between_members_as_percent_of_their_mean_size": 3.4}, "HSE06-D3(BJ) against r²SCAN+rVV10": {"on_each_member's_sign": {"agree": 2, "disagree": 0}, "on_each_pair's_order": {"agree": 1, "disagree": 0}, "mean_difference": -0.05, "mean_absolute_difference_as_percent_of_the_mean_size": 7.0, "mean_absolute_difference_in_changes_between_members_as_percent_of_their_mean_size": 28.8}, "ωB97M-V against r²SCAN+rVV10": {"on_each_member's_sign": {"agree": 2, "disagree": 0}, "on_each_pair's_order": {"agree": 1, "disagree": 0}, "mean_difference": 0.11, "mean_absolute_difference_as_percent_of_the_mean_size": 4.5, "mean_absolute_difference_in_changes_between_members_as_percent_of_their_mean_size": 11.9}}}]}